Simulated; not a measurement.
{"material": "amorphous Ga₈₃Zr₁₇ oxide", "nominal_atomic_percent": {"Ga": 32.11, "O": 61.32, "Zr": 6.58}, "how_its_cells_were_made": "The learned potential PET-MAD-S 1.6 cooled 6 melts of about 100 atoms (starting temperature 2800 to 3200 K) at 61 to 71 K/ps, with its pressure corrected to DFT's, to 45% of their starting temperature, and then to 300 K in a few ps. VASP, in r²SCAN+rVV10 without spin, then relaxed each glass's atoms and volume at 0 K. Springs kept the hot anions from pairing. So fast a quench leaves more disorder than a real glass has, and the composition may really crystallise or unmix.", "cell": "Number 4 of 6. One cell's values scatter about the glass's.", "atoms_in_the_cell": {"Ga": 32, "O": 60, "Zr": 6}, "structure": {"method": "A learned potential's quench, last relaxed in r²SCAN+rVV10 by our DFT code.", "cubic_cell_side_angstrom": 10.646, "positions_angstrom": {"Ga": [[3.82, 10.43, 9.7], [3.4, 3.19, 2.6], [2.96, 5.95, 2.89], [0.21, 3.77, 8.23], [8.68, 6.13, 8.3], [1.57, 7.97, 5.86], [0.32, 5.5, 3.84], [3.24, 4.93, 7.79], [9.5, 8.13, 0.17], [10.15, 0.46, 10.02], [8.64, 2.6, 0.43], [4.43, 0.78, 3.14], [6.96, 8.94, 6.84], [6.67, 2.63, 2.88], [4.5, 8.45, 4.3], [0.82, 4.3, 0.73], [1.64, 0.03, 7.36], [3.68, 5.35, 10.62], [9.79, 8.92, 7.55], [5.95, 4.15, 8.13], [6.32, 6.53, 3.22], [8.66, 5.49, 1.75], [5.01, 4.67, 4.87], [5.41, 1.91, 10.53], [6.71, 6.47, 10.55], [3.98, 8.09, 7.57], [7.18, 9.74, 9.77], [1.88, 0.2, 4.25], [4.91, 8.36, 0.94], [1.13, 6.76, 9.04], [2.01, 1.85, 0.02], [7.18, 10.53, 4.55]], "O": [[8.66, 6.54, 0.24], [5.37, 8.23, 2.66], [3.85, 4.8, 1.7], [3.41, 7.93, 5.8], [6.28, 2.48, 8.93], [0.5, 1.56, 4.59], [4.8, 6.75, 10.63], [2.79, 4.42, 4.21], [5.94, 9.35, 5.31], [0.53, 7.19, 4.6], [10.35, 5.47, 8.81], [4.32, 1.78, 1.57], [7.55, 7.75, 3.75], [10.59, 10.5, 8.17], [3.58, 1.61, 9.74], [3.54, 9.96, 3.76], [7.44, 10.32, 8.05], [0.88, 10.38, 2.77], [8.88, 9.85, 10.55], [8.78, 10.2, 3.64], [1.82, 2.88, 1.53], [5.75, 8.04, 7.87], [6.8, 5.11, 4.49], [8.74, 5.88, 6.5], [1.68, 4.28, 7.14], [7.07, 5.44, 9.01], [1.16, 5.41, 2.26], [2.58, 7.68, 2.44], [8.4, 2.74, 3.52], [10.14, 8.25, 1.99], [2.99, 1.78, 3.98], [9.2, 5.85, 3.45], [0.77, 2.98, 9.8], [7.78, 1.02, 5.81], [9.58, 4.1, 0.97], [0.68, 8.04, 10.32], [6.64, 8.34, 0.16], [1.87, 5.45, 10.29], [6.88, 2.61, 1.01], [2.14, 1.65, 6.8], [1.26, 0.16, 10.61], [4.68, 4.65, 6.68], [4.3, 4.35, 9.2], [0.67, 7.82, 7.46], [10.64, 4.12, 4.95], [3.42, 9.32, 0.46], [6.79, 5.59, 1.67], [9.59, 3.02, 7.14], [8.77, 7.93, 8.74], [2.92, 6.71, 8.25], [7.09, 3.53, 6.73], [6.24, 0.8, 3.27], [4.56, 6.34, 4.02], [9.78, 1.38, 1.22], [8.7, 8.78, 6.05], [5.63, 0.06, 10.23], [1.33, 9.81, 5.71], [5.13, 3.27, 3.63], [3.14, 9.72, 8.14], [8.89, 1.75, 9.47]], "Zr": [[1.69, 3.0, 5.41], [9.34, 8.16, 3.92], [7.91, 1.82, 7.59], [9.79, 1.2, 3.18], [8.5, 4.33, 5.42], [1.48, 8.96, 1.42]]}}, "density": {"method": "The volume that VASP's r²SCAN+rVV10 gave after the learned potential's quench.", "known_error": "It was 4% from the measured density (root mean square) in 45 oxide glasses and dense films.", "g_per_cm3": 5.14}, "thermal_conductivity": {"method": "Calculated by the harmonic theory of Allen and Feldman, in r²SCAN+rVV10 without spin, by our plane-wave PAW DFT code. That relaxed the cell's atoms again at its volume, to 0.003 eV/Å, and found its force constants by perturbation theory, at 500 eV and Γ. They were interpolated to 4×4×4 wavevectors, with the long-ranged forces of the Born charges. A mode's diffusivity sums its couplings to the others by the heat flux, and we gave that sum's delta function a Gaussian's standard deviation of 1.1 meV, which is four spacings of the lower half of the modes. The modes have Bose–Einstein statistics, and the structure is frozen at every temperature. Anharmonicity, the long free paths of sound waves, any electrons' heat and a film's interfaces are left out.", "known_error": "It usually reads low, and it failed its check on films. For about 55 bulk oxide glasses at room temperature, it gave a median 0.8 of the measured value, and 0.65 to 1.1 for eight in ten. About a quarter of those were measured as diffusivities, which we multiplied by our own heat capacities. For 19 oxide and nitride films the median was 0.8 too, but that range was 0.5 to 1.6, and it predicted the changes between one laboratory's films no better than assuming none. In–Zn and In–Ga–Zn oxides read 0.45 to 0.75, and no oxide of Hf or Zr could be checked. Other temperatures are nearly unchecked, and the cold values can be much lower still, as Si₃N₄'s was at 100 K.", "at_300_k_w_per_m_k": 0.935, "along_x_y_and_z_at_300_k_w_per_m_k": [1.01, 0.914, 0.885], "by_temperature_w_per_m_k": {"100 K": 0.504, "150 K": 0.682, "200 K": 0.799, "250 K": 0.879, "300 K": 0.935, "400 K": 1.0, "500 K": 1.04, "600 K": 1.07}}, "dielectric_response": {"method": "Perturbation theory in r²SCAN+rVV10 by our DFT code, on a shifted 2×2×2 mesh, with the ions' part from the harmonic modes at Γ. One soft mode can dominate that part in a cell.", "known_error": "These weren't themselves checked against measurements. In 356 oxide cells both constants were a median 2% above those of a method in VASP, whose static constant erred by about 25% against measured oxides. That one was 1.6 to 1.8 times too high for five of nine films with much La or Zr, and only 0.4 to 0.6 of the four highest measured constants, those of Nb₂O₅, SrTa₂O₆, LaLuO₃ and a bismuth borate.", "electronic_dielectric_constant": 3.69, "static_dielectric_constant": 12.6, "mean_born_charges_e": {"Ga": 2.99, "O": -2.08, "Zr": 4.87}}, "run_times": ["r²SCAN+rVV10 relaxation, perturbation theory with a field and Allen–Feldman sums in our DFT code (98 atoms): 481 s on 16 vCPUs (AMD EPYC)."]}